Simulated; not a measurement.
{"formula": "Tb2Rh3Ge5", "space_group": "Ibam", "property": "orbital make-up of the electronic states", "method": {"name": "r²SCAN, with Löwdin's projections of the states", "program": "our DFT code", "known_error": "In our tests on 61 crystals, our DFT code and VASP agreed within 0.05 eV on a centre and 1 point on a share nine times in ten, but another choice of orbitals often changes a share by 10 to 60% of itself, and typically moves a centre by 0.1 eV, or by 0.3 for an early metal's d and 0.7 for a metal's p."}, "notes": ["Our DFT code projects the states on free atoms' orbitals, made orthogonal by Löwdin's method, and our own script averages over energy, so counts and shares are approximate.", "A shell's centre is the mean energy of the middle 80% of its filled states, over all its element's atoms, and its marks are the means around their 10% and 90% points. Its count includes its share of the bonds, so a formally empty shell has one too.", "Energies are from the Fermi level, and states are counted down to −12 eV, or −17 for Tb 5d, Ge 4s and Ge 4p. A shell may have gaps between its marks, so its centre is a mean and needn't be a level. Weight in a distant band can pull a mark far out, and the centre too.", "Densities of states are of both spins, and are converged to about 5%, except beside narrow peaks and in dips. Those at the Fermi level are averaged over about 0.1 eV, so beside a steep edge they take in its tail.", "The rest of the states lies in shells that aren't named, such as most elements' outer s, or in no orbital, as between the atoms. Most metals' empty p shells aren't projected on, so their neighbours' counts and shares take in part of that weight.", "The d shell of Tb is wide enough to take in part of the neighbours' states, so its weight in the filled states and at the Fermi level can be too high.", "The remaining notes are on the crystal's structure and ground state.", "Tb is calculated as trivalent, with its 4f electrons held in the core, so their moment and levels are left out. Its PAW file is pslibrary's, regenerated with an added f projector that was set by agreement with VASP."], "caution": "The crystal's structure or ground state is in some doubt; see the notes after the results.", "structure": {"cell": {"a": 10.049, "b": 11.871, "c": 5.943}, "sites": [["Tb", "8j", 0.229, 0.3657, 0], ["Rh", "4a", 0, 0, 0.25], ["Rh", "8j", 0.1068, 0.642, 0], ["Ge", "4b", 0.5, 0, 0.25], ["Ge", "8g", 0, 0.2206, 0.25], ["Ge", "8j", 0.1629, 0.0981, 0]], "relaxed_in": "r²SCAN", "starting_structure": "a calculated one from the Materials Project"}, "values": {"filled_shells": {"Tb 5d": {"electrons_per_atom": 2.2, "centre_eV": -2.81, "lower_mark_eV": -8.3, "upper_mark_eV": -0.4}, "Rh 4d": {"electrons_per_atom": 8.4, "centre_eV": -3.09, "lower_mark_eV": -5.2, "upper_mark_eV": -1.3}, "Ge 4s": {"electrons_per_atom": 1.3, "centre_eV": -9.21, "lower_mark_eV": -11.6, "upper_mark_eV": -4.5}, "Ge 4p": {"electrons_per_atom": 2.7, "centre_eV": -3.69, "lower_mark_eV": -7.4, "upper_mark_eV": -0.9}}, "states_at_the_fermi_level_per_eV_per_atom": 0.46, "mean_states_per_eV_per_atom_in_ranges_from_the_fermi_level": {"−1.5 to 0 eV": 0.47, "−0.3 to 0 eV": 0.48, "0 to 0.3 eV": 0.46, "0 to 1.5 eV": 0.31}, "shares_at_the_fermi_level_percent": {"Rh 4d": 38, "Ge 4p": 31, "Tb 5d": 22, "Ge 4s": 5, "the rest": 5}, "states_at_the_fermi_level_per_eV_per_atom_of_its_element": {"Tb 5d": 0.49, "Rh 4d": 0.58, "Ge 4s": 0.043, "Ge 4p": 0.28}}, "ground_state": {"method": "r²SCAN", "program": "our DFT code", "energy_above_hull_meV_per_atom": 0, "magnetic_order_without_4f_moments": "ferromagnetic", "kind_of_order_is_decided_in_this_method": false}, "notes_on_the_results": {"notes": ["Within 1.5 eV of the Fermi level the density of states, per eV and atom and averaged over about 0.1 eV, is highest (0.55) at the lower end of that range. Within 1.5 eV of the Fermi level it is lowest (0.17) at +0.55 eV.", "The remaining notes are on the crystal's structure and ground state.", "The crystal's relaxation began in space group C2/c with 20 atoms in the primitive cell, and ended within 0.03 Å of the higher symmetry of space group Ibam.", "The magnetic order is undecided, since the lowest states are too close to rank with confidence. DFT often gives a metal weak moments, outside its 4f shells, that the real one lacks, so this one's may not be real. In the real crystal, ordered 4f spins can induce such weak moments, and set their order."]}, "run_times": {"this_property": ["Our DFT code, r²SCAN single point with density of states (20 atoms, 175 k-points, 1,053-point k-mesh for the density of states, spin-polarised): 10 min on 16 vCPUs (AMD EPYC)."]}}